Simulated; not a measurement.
{"formula": "C6H13NO3", "space_group": "P-1", "property": "electric field gradients and quadrupole couplings", "method": {"name": "r²SCAN+rVV10", "program": "dft", "known_error": "In our tests on 74 crystals, 83 quadrupole couplings of various elements lay typically 10% from the measured ones, and within 25% four times in five, though small ones can be far off."}, "notes": ["The gradients are for atoms at rest. Vzz is the tensor's principal value of largest size. A coupling is the size of eQVzz/h, for the isotope's tabulated quadrupole moment Q (Stone, IAEA, INDC(NDS)-0833, 2021). A site's number counts its element's sites in the structure's order.", "Our tests had no ²H, and no ¹⁴N in a molecule. Where water or a CH₃, NH₃ or NH₄ group turns, a measured coupling is an average, and can be far smaller.", "The remaining notes are on the crystal's structure and ground state.", "In a crystal of molecules, the gap in r²SCAN+rVV10 was typically 35 to 45% narrower than by G₀W₀ in our tests."], "caution": "Some of these results are doubtful; see the notes after them.", "structure": {"cell": {"a": 5.772, "b": 7.042, "c": 9.478, "alpha": 83.72, "beta": 73.62, "gamma": 78.96}, "sites": [["C", "2i", -0.0091, 0.2616, 0.4235], ["C", "2i", 0.1705, 0.3937, 0.3412], ["C", "2i", 0.2064, 0.1847, 1.0043], ["C", "2i", 0.2638, 0.0363, 0.7852], ["C", "2i", 0.3605, 0.3353, 0.9255], ["C", "2i", 0.4257, 0.1773, 0.697], ["H", "2i", 0.0116, 0.2369, 1.0114], ["H", "2i", 0.0115, 0.7542, 0.4603], ["H", "2i", 0.0539, 0.1177, 0.3799], ["H", "2i", 0.1941, 0.6861, 0.5869], ["H", "2i", 0.0718, 0.0918, 0.7855], ["H", "2i", 0.1719, 0.4232, 0.7631], ["H", "2i", 0.2293, 0.1528, 0.1151], ["H", "2i", 0.2919, 0.4729, 0.9777], ["H", "2i", 0.3228, 0.8954, 0.7372], ["H", "2i", 0.383, 0.877, 0.3048], ["H", "2i", 0.4094, 0.2051, 0.5842], ["H", "2i", 0.4687, 0.4653, 0.7131], ["H", "2i", 0.4487, 0.7124, 0.0738], ["O", "2i", 0.1111, 0.5215, 0.2476], ["O", "2i", 0.2827, 0.0073, 0.9326], ["O", "2i", 0.3747, 0.3664, 0.3709], ["N", "2i", 0.3526, 0.3646, 0.7692]], "relaxed_in": "r²SCAN+rVV10", "starting_structure": "a measured one from the Crystallography Open Database"}, "values": {"sites": {"C1": {"Vzz_1e21_V_per_m2": -0.52, "asymmetry": 0.85}, "C2": {"Vzz_1e21_V_per_m2": 3.94, "asymmetry": 0.25}, "C3": {"Vzz_1e21_V_per_m2": 3.67, "asymmetry": 0.27}, "C4": {"Vzz_1e21_V_per_m2": 3.67, "asymmetry": 0.37}, "C5": {"Vzz_1e21_V_per_m2": 3.39, "asymmetry": 0.23}, "C6": {"Vzz_1e21_V_per_m2": 3.32, "asymmetry": 0.31}, "H1": {"Vzz_1e21_V_per_m2": 2.59, "asymmetry": 0.05, "isotope": "2H", "quadrupole_coupling_size_MHz": 0.179, "highest_NQR_line_MHz": 0.137}, "H2": {"Vzz_1e21_V_per_m2": 2.8, "asymmetry": 0.03, "isotope": "2H", "quadrupole_coupling_size_MHz": 0.193, "highest_NQR_line_MHz": 0.147}, "H3": {"Vzz_1e21_V_per_m2": 2.85, "asymmetry": 0.02, "isotope": "2H", "quadrupole_coupling_size_MHz": 0.197, "highest_NQR_line_MHz": 0.149}, "H4": {"Vzz_1e21_V_per_m2": 2.79, "asymmetry": 0.04, "isotope": "2H", "quadrupole_coupling_size_MHz": 0.193, "highest_NQR_line_MHz": 0.147}, "H5": {"Vzz_1e21_V_per_m2": 2.56, "asymmetry": 0.06, "isotope": "2H", "quadrupole_coupling_size_MHz": 0.177, "highest_NQR_line_MHz": 0.135}, "H6": {"Vzz_1e21_V_per_m2": 1.79, "asymmetry": 0.03, "isotope": "2H", "quadrupole_coupling_size_MHz": 0.124, "highest_NQR_line_MHz": 0.094}, "H7": {"Vzz_1e21_V_per_m2": 2.79, "asymmetry": 0.07, "isotope": "2H", "quadrupole_coupling_size_MHz": 0.193, "highest_NQR_line_MHz": 0.148}, "H8": {"Vzz_1e21_V_per_m2": 2.71, "asymmetry": 0.05, "isotope": "2H", "quadrupole_coupling_size_MHz": 0.187, "highest_NQR_line_MHz": 0.143}, "H9": {"Vzz_1e21_V_per_m2": 2.63, "asymmetry": 0.07, "isotope": "2H", "quadrupole_coupling_size_MHz": 0.182, "highest_NQR_line_MHz": 0.14}, "H10": {"Vzz_1e21_V_per_m2": 2.73, "asymmetry": 0.06, "isotope": "2H", "quadrupole_coupling_size_MHz": 0.189, "highest_NQR_line_MHz": 0.145}, "H11": {"Vzz_1e21_V_per_m2": 2.51, "asymmetry": 0.05, "isotope": "2H", "quadrupole_coupling_size_MHz": 0.173, "highest_NQR_line_MHz": 0.132}, "H12": {"Vzz_1e21_V_per_m2": 1.73, "asymmetry": 0.05, "isotope": "2H", "quadrupole_coupling_size_MHz": 0.12, "highest_NQR_line_MHz": 0.091}, "H13": {"Vzz_1e21_V_per_m2": 2.66, "asymmetry": 0.07, "isotope": "2H", "quadrupole_coupling_size_MHz": 0.184, "highest_NQR_line_MHz": 0.141}, "O1": {"Vzz_1e21_V_per_m2": -12.5, "asymmetry": 0.56, "isotope": "17O", "quadrupole_coupling_size_MHz": 7.73, "highest_NQR_line_MHz": 2.2}, "O2": {"Vzz_1e21_V_per_m2": -19.0, "asymmetry": 0.87, "isotope": "17O", "quadrupole_coupling_size_MHz": 11.8, "highest_NQR_line_MHz": 3.18}, "O3": {"Vzz_1e21_V_per_m2": -12.0, "asymmetry": 0.6, "isotope": "17O", "quadrupole_coupling_size_MHz": 7.4, "highest_NQR_line_MHz": 2.09}, "N": {"Vzz_1e21_V_per_m2": -3.51, "asymmetry": 0.86, "Vzz_axis": "at 34° to the line to its nearest atom, an H", "isotope": "14N", "quadrupole_coupling_size_MHz": 1.74, "highest_NQR_line_MHz": 1.67}}}, "ground_state": {"method": "r²SCAN+rVV10", "program": "dft", "energy_above_hull_meV_per_atom": 134, "magnetic_order": "none"}, "notes_on_the_results": {"notes": ["By Löwdin's projections, N's p orbital along the axis of Vzz holds 1.45 electrons, and the two across it 1.26 each on average. These counts move charge from anions to cations, so they compare only between sites with like neighbours, and to about 0.03 electron. In our tests an imbalance of under 0.2 electron followed the gradient poorly.", "Where the asymmetry is near 1, Vzz's sign and axis say little.", "The remaining notes are on the crystal's structure and ground state.", "Its volume ends 8% smaller than in the measured structure from which it began. The calculation leaves out thermal and zero-point expansion.", "Another structure of this formula, in space group Pna2_1, made of separate C₆H₁₁O₂N and H₂O groups, lies 53 meV per atom below the crystal."]}, "run_times": {"this_property": ["r²SCAN+rVV10 single point with electric field gradients (46 atoms, 112 k-points): 15 s on 16 vCPUs (Intel Xeon).", "r²SCAN+rVV10 single point (46 atoms, 112 k-points): 22 s on 16 vCPUs (AMD EPYC).", "Together these used 9.9 vCPU-minutes."]}}